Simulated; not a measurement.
{"material": "amorphous Ca₀.₆La₀.₄O₁.₂ on 4H-SiC", "family": "amorphous insulators on GaN and silicon carbide", "design": {"channel": "4H-SiC", "host": "Ca", "guest": "La", "share": 0.4, "nitrogen": 0}, "what": "one periodic stack of amorphous Ca₀.₆La₀.₄O₁.₂ and 4H-SiC(0001), with two interfaces", "formula": "Ca27La18C120H24O66Si120", "method": "Quenched from the melt with the learned potential PET-MAD, and partly relaxed in r²SCAN with the channel's inner planes held. The barriers use this stack's line-up, HSE06 edges for the channel, and dielectric-dependent PBE0 edges for the vibrating glass. The channel is two mirrored halves, whose backs are capped with hydrogen and face each other across a gap.", "check_against_measurements": {"summary": "Barriers for holes were compared with 18 photoemission values from three groups, mostly of simple oxides on GaN. A change of insulator within one group's values was 0.63 eV off, against 1.03 eV for predicting no change, but among the metal oxides alone it was hardly better than predicting no change. Barriers for electrons failed the same check (1.6 eV off, no better than no change), and oxynitrides, the interface's own dipole and the other properties are unchecked.", "properties": {"barrier for holes": {"bar": "missed, with an error in a change of 0.63 eV, where 0.5 was allowed and predicting no change gives 1.03", "least_change_taken_as_resolved": "0.65 eV"}}, "failed": {"barrier for electrons": "an error in a change of 1.63 eV, against a bar of 0.50 and 1.60 for predicting no change"}}, "known_limit": "Against 12 measured cases on GaN and SiC, ten of this method's conduction edges were within about 0.8 eV, as often high as low. MgO's was about 3 eV too low, and that of an oxide of Al and Ti 1.5 eV too high. So a change in the barrier for electrons between insulators was no better than predicting none.", "caveats": ["By our own rule, a cell is partly crystallised if its cations' strongest Bragg peak is over half a perfect crystal's. Glassy ones have 0.15 to 0.4 of it, and some lie between.", "The hybrid's gaps of these glasses can miss those of real films by about 2 eV either way. Silica's is 9.9 eV against a measured 8.9 (Afanas'ev and Stesmans, 2000), and MgO's barriers on GaN are 2.3 eV for holes and 0.1 for electrons, against a measured 1.2 and 2.8 (Supardan and colleagues, 2019)."], "quench_ps": 13.8, "partly_crystallised": false, "strongest_bragg_peak_of_the_cations": 0.266, "barriers_ev": {"electrons": -0.157, "holes": 1.702}, "r2scan_gap_at_one_k_point_ev": 0.79, "largest_force_left_ev_angstrom": 0.044, "structure_from_learned_potential": {"lattice_angstrom": [[9.228, 5.328, 0.0], [-9.228, 5.328, 0.0], [0.0, 0.0, 49.897]], "sites_fractional": [["Si", 0.9952, 0.4978, 0.5516], ["Si", 0.1649, 0.8338, 0.5518], ["Si", 0.0004, 0.0013, 0.5506], ["Si", 0.1676, 0.3387, 0.5499], ["Si", 0.3319, 0.6693, 0.5497], ["Si", 0.3336, 0.174, 0.5502], ["Si", 0.4977, 0.5067, 0.5483], ["Si", 0.6696, 0.838, 0.5495], ["Si", 0.5017, 0.0003, 0.5446], ["Si", 0.665, 0.3315, 0.5492], ["Si", 0.8283, 0.662, 0.5499], ["Si", 0.8325, 0.1659, 0.5502], ["C", 0.163, 0.667, 0.538], ["C", 0.3321, 0.0024, 0.5376], ["C", 0.1661, 0.1688, 0.5372], ["C", 0.3315, 0.5037, 0.5358], ["C", 0.5002, 0.8328, 0.5359], ["C", 0.5003, 0.3372, 0.5369], ["C", 0.667, 0.6701, 0.5363], ["C", 0.8356, 0.0025, 0.5367], ["C", 0.6681, 0.1677, 0.5359], ["C", 0.8313, 0.4975, 0.5368], ["C", 0.9988, 0.8328, 0.5379], ["C", 0.9978, 0.3339, 0.5374], ["Si", 0.1651, 0.6662, 0.4997], ["Si", 0.3325, 0.0001, 0.4989], ["Si", 0.1663, 0.1671, 0.4993], ["Si", 0.3326, 0.5005, 0.4987], ["Si", 0.5, 0.8327, 0.4983], ["Si", 0.5, 0.3342, 0.499], ["Si", 0.6671, 0.6675, 0.4988], ["Si", 0.8344, 0.0006, 0.4991], ["Si", 0.6675, 0.1672, 0.4983], ["Si", 0.8333, 0.4996, 0.4992], ["Si", 0.9997, 0.833, 0.4996], ["Si", 0.9996, 0.3336, 0.4995], ["C", 0.1667, 0.5, 0.4862], ["C", 0.3333, 0.8333, 0.4862], ["C", 0.1667, 1.0, 0.4862], ["C", 0.3333, 0.3333, 0.4862], ["C", 0.5, 0.6667, 0.4862], ["C", 0.5, 0.1667, 0.4862], ["C", 0.6667, 0.5, 0.4862], ["C", 0.8333, 0.8333, 0.4862], ["C", 0.6667, 1.0, 0.4862], ["C", 0.8333, 0.3333, 0.4862], ["C", 0.0, 0.6667, 0.4862], ["C", 0.0, 0.1667, 0.4862], ["Si", 0.1667, 0.5, 0.4483], ["Si", 0.3333, 0.8333, 0.4483], ["Si", 0.1667, 1.0, 0.4483], ["Si", 0.3333, 0.3333, 0.4483], ["Si", 0.5, 0.6667, 0.4483], ["Si", 0.5, 0.1667, 0.4483], ["Si", 0.6667, 0.5, 0.4483], ["Si", 0.8333, 0.8333, 0.4483], ["Si", 0.6667, 1.0, 0.4483], ["Si", 0.8333, 0.3333, 0.4483], ["Si", 0.0, 0.6667, 0.4483], ["Si", 0.0, 0.1667, 0.4483], ["C", 0.1667, 0.6667, 0.4357], ["C", 0.3333, 0.0, 0.4357], ["C", 0.1667, 0.1667, 0.4357], ["C", 0.3333, 0.5, 0.4357], ["C", 0.5, 0.8333, 0.4357], ["C", 0.5, 0.3333, 0.4357], ["C", 0.6667, 0.6667, 0.4357], ["C", 0.8333, 0.0, 0.4357], ["C", 0.6667, 0.1667, 0.4357], ["C", 0.8333, 0.5, 0.4357], ["C", 0.0, 0.8333, 0.4357], ["C", 0.0, 0.3333, 0.4357], ["Si", 0.1667, 0.6667, 0.3978], ["Si", 0.3333, 0.0, 0.3978], ["Si", 0.1667, 0.1667, 0.3978], ["Si", 0.3333, 0.5, 0.3978], ["Si", 0.5, 0.8333, 0.3978], ["Si", 0.5, 0.3333, 0.3978], ["Si", 0.6667, 0.6667, 0.3978], ["Si", 0.8333, 0.0, 0.3978], ["Si", 0.6667, 0.1667, 0.3978], ["Si", 0.8333, 0.5, 0.3978], ["Si", 0.0, 0.8333, 0.3978], ["Si", 0.0, 0.3333, 0.3978], ["C", 1.0, 0.5, 0.3853], ["C", 0.1667, 0.8333, 0.3853], ["C", 0.0, 0.0, 0.3853], ["C", 0.1667, 0.3333, 0.3853], ["C", 0.3333, 0.6667, 0.3853], ["C", 0.3333, 0.1667, 0.3853], ["C", 0.5, 0.5, 0.3853], ["C", 0.6667, 0.8333, 0.3853], ["C", 0.5, 1.0, 0.3853], ["C", 0.6667, 0.3333, 0.3853], ["C", 0.8333, 0.6667, 0.3853], ["C", 0.8333, 0.1667, 0.3853], ["Si", 1.0, 0.5, 0.3474], ["Si", 0.1667, 0.8333, 0.3474], ["Si", 0.0, 0.0, 0.3474], ["Si", 0.1667, 0.3333, 0.3474], ["Si", 0.3333, 0.6667, 0.3474], ["Si", 0.3333, 0.1667, 0.3474], ["Si", 0.5, 0.5, 0.3474], ["Si", 0.6667, 0.8333, 0.3474], ["Si", 0.5, 1.0, 0.3474], ["Si", 0.6667, 0.3333, 0.3474], ["Si", 0.8333, 0.6667, 0.3474], ["Si", 0.8333, 0.1667, 0.3474], ["C", 0.1667, 0.6667, 0.3347], ["C", 0.3333, 0.0, 0.3347], ["C", 0.1667, 0.1667, 0.3347], ["C", 0.3333, 0.5, 0.3347], ["C", 0.5, 0.8333, 0.3347], ["C", 0.5, 0.3333, 0.3347], ["C", 0.6667, 0.6667, 0.3347], ["C", 0.8333, 0.0, 0.3347], ["C", 0.6667, 0.1667, 0.3347], ["C", 0.8333, 0.5, 0.3347], ["C", 0.0, 0.8333, 0.3347], ["C", 0.0, 0.3333, 0.3347], ["H", 0.1667, 0.6667, 0.3133], ["H", 0.3333, 0.0, 0.3133], ["H", 0.1667, 0.1667, 0.3133], ["H", 0.3333, 0.5, 0.3133], ["H", 0.5, 0.8333, 0.3133], ["H", 0.5, 0.3333, 0.3133], ["H", 0.6667, 0.6667, 0.3133], ["H", 0.8333, 0.0, 0.3133], ["H", 0.6667, 0.1667, 0.3133], ["H", 0.8333, 0.5, 0.3133], ["H", 0.0, 0.8333, 0.3133], ["H", 0.0, 0.3333, 0.3133], ["Si", 0.0012, 0.5027, 0.9978], ["Si", 0.1732, 0.836, 0.9975], ["Si", 0.0016, 0.0006, 0.0073], ["Si", 0.1681, 0.3358, 0.9987], ["Si", 0.3382, 0.6705, 0.9974], ["Si", 0.3351, 0.1659, 0.9985], ["Si", 0.4995, 0.4979, 0.9992], ["Si", 0.6692, 0.8354, 0.9996], ["Si", 0.5058, 0.0063, 0.9988], ["Si", 0.6697, 0.3351, 0.0001], ["Si", 0.8288, 0.6666, 0.9993], ["Si", 0.8367, 0.1685, 0.0002], ["C", 0.1695, 0.6684, 0.0109], ["C", 0.3355, 0.0012, 0.0117], ["C", 0.1693, 0.1688, 0.0122], ["C", 0.3344, 0.5019, 0.0115], ["C", 0.5025, 0.8366, 0.0116], ["C", 0.4999, 0.332, 0.0123], ["C", 0.6648, 0.6669, 0.0126], ["C", 0.8349, 0.0008, 0.0134], ["C", 0.6705, 0.1692, 0.0129], ["C", 0.8359, 0.5036, 0.012], ["C", 0.0024, 0.8326, 0.0116], ["C", 0.0027, 0.3368, 0.012], ["Si", 0.1676, 0.6669, 0.0494], ["Si", 0.3341, 0.0001, 0.0498], ["Si", 0.168, 0.168, 0.0509], ["Si", 0.3335, 0.501, 0.0498], ["Si", 0.4997, 0.8334, 0.0498], ["Si", 0.5, 0.3329, 0.0501], ["Si", 0.6655, 0.666, 0.0503], ["Si", 0.8327, 0.0, 0.0514], ["Si", 0.667, 0.1672, 0.0504], ["Si", 0.8338, 0.5004, 0.05], ["Si", 0.0006, 0.8322, 0.0507], ["Si", 0.0007, 0.3351, 0.05], ["C", 0.1667, 0.5, 0.063], ["C", 0.3333, 0.8333, 0.063], ["C", 0.1667, 1.0, 0.063], ["C", 0.3333, 0.3333, 0.063], ["C", 0.5, 0.6667, 0.063], ["C", 0.5, 0.1667, 0.063], ["C", 0.6667, 0.5, 0.063], ["C", 0.8333, 0.8333, 0.063], ["C", 0.6667, 1.0, 0.063], ["C", 0.8333, 0.3333, 0.063], ["C", 0.0, 0.6667, 0.063], ["C", 0.0, 0.1667, 0.063], ["Si", 0.1667, 0.5, 0.1009], ["Si", 0.3333, 0.8333, 0.1009], ["Si", 0.1667, 1.0, 0.1009], ["Si", 0.3333, 0.3333, 0.1009], ["Si", 0.5, 0.6667, 0.1009], ["Si", 0.5, 0.1667, 0.1009], ["Si", 0.6667, 0.5, 0.1009], ["Si", 0.8333, 0.8333, 0.1009], ["Si", 0.6667, 1.0, 0.1009], ["Si", 0.8333, 0.3333, 0.1009], ["Si", 0.0, 0.6667, 0.1009], ["Si", 0.0, 0.1667, 0.1009], ["C", 0.1667, 0.6667, 0.1136], ["C", 0.3333, 0.0, 0.1136], ["C", 0.1667, 0.1667, 0.1136], ["C", 0.3333, 0.5, 0.1136], ["C", 0.5, 0.8333, 0.1136], ["C", 0.5, 0.3333, 0.1136], ["C", 0.6667, 0.6667, 0.1136], ["C", 0.8333, 0.0, 0.1136], ["C", 0.6667, 0.1667, 0.1136], ["C", 0.8333, 0.5, 0.1136], ["C", 0.0, 0.8333, 0.1136], ["C", 0.0, 0.3333, 0.1136], ["Si", 0.1667, 0.6667, 0.1514], ["Si", 0.3333, 0.0, 0.1514], ["Si", 0.1667, 0.1667, 0.1514], ["Si", 0.3333, 0.5, 0.1514], ["Si", 0.5, 0.8333, 0.1514], ["Si", 0.5, 0.3333, 0.1514], ["Si", 0.6667, 0.6667, 0.1514], ["Si", 0.8333, 0.0, 0.1514], ["Si", 0.6667, 0.1667, 0.1514], ["Si", 0.8333, 0.5, 0.1514], ["Si", 0.0, 0.8333, 0.1514], ["Si", 0.0, 0.3333, 0.1514], ["C", 1.0, 0.5, 0.1639], ["C", 0.1667, 0.8333, 0.1639], ["C", 0.0, 0.0, 0.1639], ["C", 0.1667, 0.3333, 0.1639], ["C", 0.3333, 0.6667, 0.1639], ["C", 0.3333, 0.1667, 0.1639], ["C", 0.5, 0.5, 0.1639], ["C", 0.6667, 0.8333, 0.1639], ["C", 0.5, 1.0, 0.1639], ["C", 0.6667, 0.3333, 0.1639], ["C", 0.8333, 0.6667, 0.1639], ["C", 0.8333, 0.1667, 0.1639], ["Si", 1.0, 0.5, 0.2018], ["Si", 0.1667, 0.8333, 0.2018], ["Si", 0.0, 0.0, 0.2018], ["Si", 0.1667, 0.3333, 0.2018], ["Si", 0.3333, 0.6667, 0.2018], ["Si", 0.3333, 0.1667, 0.2018], ["Si", 0.5, 0.5, 0.2018], ["Si", 0.6667, 0.8333, 0.2018], ["Si", 0.5, 1.0, 0.2018], ["Si", 0.6667, 0.3333, 0.2018], ["Si", 0.8333, 0.6667, 0.2018], ["Si", 0.8333, 0.1667, 0.2018], ["C", 0.1667, 0.6667, 0.2145], ["C", 0.3333, 0.0, 0.2145], ["C", 0.1667, 0.1667, 0.2145], ["C", 0.3333, 0.5, 0.2145], ["C", 0.5, 0.8333, 0.2145], ["C", 0.5, 0.3333, 0.2145], ["C", 0.6667, 0.6667, 0.2145], ["C", 0.8333, 0.0, 0.2145], ["C", 0.6667, 0.1667, 0.2145], ["C", 0.8333, 0.5, 0.2145], ["C", 0.0, 0.8333, 0.2145], ["C", 0.0, 0.3333, 0.2145], ["H", 0.1667, 0.6667, 0.2359], ["H", 0.3333, 0.0, 0.2359], ["H", 0.1667, 0.1667, 0.2359], ["H", 0.3333, 0.5, 0.2359], ["H", 0.5, 0.8333, 0.2359], ["H", 0.5, 0.3333, 0.2359], ["H", 0.6667, 0.6667, 0.2359], ["H", 0.8333, 0.0, 0.2359], ["H", 0.6667, 0.1667, 0.2359], ["H", 0.8333, 0.5, 0.2359], ["H", 0.0, 0.8333, 0.2359], ["H", 0.0, 0.3333, 0.2359], ["O", 0.9941, 0.9429, 0.9188], ["Ca", 0.0655, 0.0503, 0.8767], ["O", 0.8168, 0.1588, 0.5828], ["O", 0.2228, 0.9574, 0.7778], ["La", 0.4301, 0.2431, 0.6695], ["O", 0.5734, 0.6949, 0.8537], ["La", 0.7161, 0.3896, 0.8189], ["O", 0.7199, 0.9885, 0.6554], ["O", 0.5313, 0.1459, 0.6361], ["O", 0.6313, 0.8894, 0.914], ["O", 0.7087, 0.223, 0.8482], ["Ca", 0.4828, 0.9309, 0.6618], ["O", 0.5854, 0.3996, 0.8591], ["O", 0.5119, 0.0202, 0.9664], ["La", 0.4284, 0.8784, 0.9312], ["Ca", 0.7676, 0.797, 0.6671], ["O", 0.8152, 0.6423, 0.5819], ["O", 0.4735, 0.213, 0.8132], ["O", 0.4947, 0.5213, 0.5806], ["Ca", 0.514, 0.7025, 0.6101], ["O", 0.9216, 0.7499, 0.6911], ["O", 0.7158, 0.7491, 0.7356], ["O", 0.5597, 0.0956, 0.757], ["Ca", 0.8194, 0.2997, 0.9414], ["O", 0.3841, 0.3621, 0.6348], ["O", 0.3397, 0.1801, 0.5828], ["Ca", 0.8318, 0.999, 0.6119], ["Ca", 0.1662, 0.2622, 0.7276], ["La", 0.5133, 0.3136, 0.9353], ["O", 0.1696, 0.3271, 0.9664], ["La", 0.812, 0.2259, 0.754], ["O", 0.0931, 0.0092, 0.7303], ["Ca", 0.629, 0.9182, 0.8698], ["Ca", 0.4025, 0.0305, 0.5988], ["O", 0.3674, 0.6883, 0.6446], ["Ca", 0.4275, 0.6857, 0.8196], ["La", 0.9845, 0.7283, 0.9341], ["O", 0.0083, 0.2689, 0.6285], ["La", 0.6003, 0.4563, 0.6105], ["Ca", 0.113, 0.4486, 0.8057], ["O", 0.347, 0.6767, 0.9643], ["La", 0.496, 0.5476, 0.7319], ["O", 0.8218, 0.6753, 0.9671], ["Ca", 0.8399, 0.0206, 0.9351], ["La", 0.3675, 0.3465, 0.7941], ["O", 0.3263, 0.1647, 0.9659], ["Ca", 0.6869, 0.8275, 0.7779], ["O", 0.6705, 0.8517, 0.5816], ["O", 0.8998, 0.5274, 0.7286], ["O", 0.9974, 0.501, 0.9647], ["Ca", 0.1756, 0.2004, 0.6115], ["O", 0.9858, 0.488, 0.5846], ["O", 0.0009, 0.0014, 0.5835], ["O", 0.2152, 0.6873, 0.8202], ["La", 0.1669, 0.4812, 0.932], ["Ca", 0.9713, 0.8064, 0.6094], ["Ca", 0.1762, 0.7422, 0.8652], ["O", 0.9876, 0.9698, 0.6439], ["O", 0.719, 0.5492, 0.9137], ["Ca", 0.0655, 0.5007, 0.7057], ["O", 0.01, 0.2481, 0.9173], ["O", 0.8394, 0.1572, 0.9683], ["O", 0.177, 0.3531, 0.5818], ["La", 0.4219, 0.4692, 0.8711], ["O", 0.8983, 0.6107, 0.8437], ["O", 0.3472, 0.0123, 0.6887], ["Ca", 0.3559, 0.4982, 0.668], ["O", 0.6847, 0.8494, 0.9674], ["La", 0.9267, 0.754, 0.7396], ["O", 0.896, 0.3999, 0.6642], ["Ca", 0.8039, 0.1098, 0.8208], ["O", 0.6345, 0.2358, 0.9086], ["O", 0.8854, 0.8046, 0.7924], ["O", 0.963, 0.2657, 0.7149], ["La", 0.3502, 0.0685, 0.7387], ["Ca", 0.1757, 0.5209, 0.6096], ["La", 0.6097, 0.6723, 0.935], ["O", 0.5007, 0.4907, 0.9666], ["O", 0.6737, 0.3354, 0.9676], ["Ca", 0.1628, 0.1612, 0.9362], ["O", 0.4866, 0.5913, 0.7807], ["Ca", 0.4455, 0.0032, 0.7972], ["O", 0.1745, 0.848, 0.5845], ["La", 0.7999, 0.4431, 0.8823], ["O", 0.4014, 0.9058, 0.8827], ["O", 0.7033, 0.6814, 0.6299], ["La", 0.4363, 0.1282, 0.8658], ["La", 0.9477, 0.1824, 0.6711], ["O", 0.1505, 0.2904, 0.7763], ["O", 0.3879, 0.5648, 0.9107], ["O", 0.8655, 0.9917, 0.8521], ["Ca", 0.7954, 0.5122, 0.6883], ["O", 0.3945, 0.3033, 0.7442], ["O", 0.563, 0.4838, 0.687], ["Ca", 0.0866, 0.8027, 0.8124], ["O", 0.6598, 0.3141, 0.5818], ["O", 0.2883, 0.4315, 0.8307], ["Ca", 0.7997, 0.7664, 0.8389], ["O", 0.8429, 0.0616, 0.7751], ["La", 0.816, 0.3045, 0.6176], ["Ca", 0.109, 0.9689, 0.6835], ["O", 0.875, 0.3367, 0.7967], ["O", 0.1787, 0.9499, 0.8517], ["O", 0.5869, 0.9159, 0.8119], ["O", 0.3149, 0.2151, 0.8969], ["O", 0.1735, 0.837, 0.9648], ["O", 0.2018, 0.2222, 0.6813], ["Ca", 0.0406, 0.0409, 0.7769], ["O", 0.3392, 0.6814, 0.5819], ["O", 0.0495, 0.5973, 0.9027], ["O", 0.2864, 0.516, 0.7102]]}, "structure_after_r2scan": {"lattice_angstrom": [[9.228, 5.328, 0.0], [-9.228, 5.328, 0.0], [0.0, 0.0, 49.897]], "sites_fractional": [["Si", 0.9953, 0.4971, 0.5515], ["Si", 0.165, 0.8308, 0.5509], ["Si", 0.9986, 0.9977, 0.5501], ["Si", 0.1662, 0.3371, 0.5498], ["Si", 0.3309, 0.6676, 0.5496], ["Si", 0.3332, 0.1737, 0.5502], ["Si", 0.4965, 0.5051, 0.549], ["Si", 0.6689, 0.8357, 0.5494], ["Si", 0.5013, 0.9992, 0.5396], ["Si", 0.663, 0.3295, 0.5498], ["Si", 0.8248, 0.6592, 0.551], ["Si", 0.8316, 0.1632, 0.5499], ["C", 0.1629, 0.6651, 0.5377], ["C", 0.3329, 0.0019, 0.5377], ["C", 0.1652, 0.167, 0.5374], ["C", 0.331, 0.5023, 0.5361], ["C", 0.4995, 0.8316, 0.5359], ["C", 0.4997, 0.3363, 0.5372], ["C", 0.6653, 0.6681, 0.5367], ["C", 0.8344, 0.0003, 0.5366], ["C", 0.6675, 0.167, 0.5358], ["C", 0.8299, 0.4961, 0.5376], ["C", 0.9976, 0.8297, 0.5381], ["C", 0.9967, 0.3325, 0.5375], ["Si", 0.1645, 0.6651, 0.4995], ["Si", 0.3322, 0.0003, 0.4981], ["Si", 0.1664, 0.1672, 0.4994], ["Si", 0.3324, 0.5002, 0.4988], ["Si", 0.5, 0.8317, 0.4977], ["Si", 0.5, 0.3347, 0.4992], ["Si", 0.6671, 0.6671, 0.4991], ["Si", 0.8345, 0.0001, 0.499], ["Si", 0.6682, 0.1679, 0.4976], ["Si", 0.8328, 0.4996, 0.4995], ["Si", 0.9988, 0.8316, 0.4997], ["Si", 0.9996, 0.3333, 0.4995], ["C", 0.1667, 0.5, 0.4862], ["C", 0.3333, 0.8333, 0.4862], ["C", 0.1667, 1.0, 0.4862], ["C", 0.3333, 0.3333, 0.4862], ["C", 0.5, 0.6667, 0.4862], ["C", 0.5, 0.1667, 0.4862], ["C", 0.6667, 0.5, 0.4862], ["C", 0.8333, 0.8333, 0.4862], ["C", 0.6667, 1.0, 0.4862], ["C", 0.8333, 0.3333, 0.4862], ["C", 0.0, 0.6667, 0.4862], ["C", 0.0, 0.1667, 0.4862], ["Si", 0.1667, 0.5, 0.4483], ["Si", 0.3333, 0.8333, 0.4483], ["Si", 0.1667, 1.0, 0.4483], ["Si", 0.3333, 0.3333, 0.4483], ["Si", 0.5, 0.6667, 0.4483], ["Si", 0.5, 0.1667, 0.4483], ["Si", 0.6667, 0.5, 0.4483], ["Si", 0.8333, 0.8333, 0.4483], ["Si", 0.6667, 1.0, 0.4483], ["Si", 0.8333, 0.3333, 0.4483], ["Si", 0.0, 0.6667, 0.4483], ["Si", 0.0, 0.1667, 0.4483], ["C", 0.1667, 0.6667, 0.4357], ["C", 0.3333, 0.0, 0.4357], ["C", 0.1667, 0.1667, 0.4357], ["C", 0.3333, 0.5, 0.4357], ["C", 0.5, 0.8333, 0.4357], ["C", 0.5, 0.3333, 0.4357], ["C", 0.6667, 0.6667, 0.4357], ["C", 0.8333, 0.0, 0.4357], ["C", 0.6667, 0.1667, 0.4357], ["C", 0.8333, 0.5, 0.4357], ["C", 0.0, 0.8333, 0.4357], ["C", 0.0, 0.3333, 0.4357], ["Si", 0.1667, 0.6667, 0.3978], ["Si", 0.3333, 0.0, 0.3978], ["Si", 0.1667, 0.1667, 0.3978], ["Si", 0.3333, 0.5, 0.3978], ["Si", 0.5, 0.8333, 0.3978], ["Si", 0.5, 0.3333, 0.3978], ["Si", 0.6667, 0.6667, 0.3978], ["Si", 0.8333, 0.0, 0.3978], ["Si", 0.6667, 0.1667, 0.3978], ["Si", 0.8333, 0.5, 0.3978], ["Si", 0.0, 0.8333, 0.3978], ["Si", 0.0, 0.3333, 0.3978], ["C", 1.0, 0.5, 0.3853], ["C", 0.1667, 0.8333, 0.3853], ["C", 0.0, 0.0, 0.3853], ["C", 0.1667, 0.3333, 0.3853], ["C", 0.3333, 0.6667, 0.3853], ["C", 0.3333, 0.1667, 0.3853], ["C", 0.5, 0.5, 0.3853], ["C", 0.6667, 0.8333, 0.3853], ["C", 0.5, 1.0, 0.3853], ["C", 0.6667, 0.3333, 0.3853], ["C", 0.8333, 0.6667, 0.3853], ["C", 0.8333, 0.1667, 0.3853], ["Si", 1.0, 0.5, 0.3474], ["Si", 0.1667, 0.8333, 0.3474], ["Si", 0.0, 0.0, 0.3474], ["Si", 0.1667, 0.3333, 0.3474], ["Si", 0.3333, 0.6667, 0.3474], ["Si", 0.3333, 0.1667, 0.3474], ["Si", 0.5, 0.5, 0.3474], ["Si", 0.6667, 0.8333, 0.3474], ["Si", 0.5, 1.0, 0.3474], ["Si", 0.6667, 0.3333, 0.3474], ["Si", 0.8333, 0.6667, 0.3474], ["Si", 0.8333, 0.1667, 0.3474], ["C", 0.1667, 0.6667, 0.3347], ["C", 0.3333, 0.0, 0.3347], ["C", 0.1667, 0.1667, 0.3347], ["C", 0.3333, 0.5, 0.3347], ["C", 0.5, 0.8333, 0.3347], ["C", 0.5, 0.3333, 0.3347], ["C", 0.6667, 0.6667, 0.3347], ["C", 0.8333, 0.0, 0.3347], ["C", 0.6667, 0.1667, 0.3347], ["C", 0.8333, 0.5, 0.3347], ["C", 0.0, 0.8333, 0.3347], ["C", 0.0, 0.3333, 0.3347], ["H", 0.1667, 0.6667, 0.3133], ["H", 0.3333, 0.0, 0.3133], ["H", 0.1667, 0.1667, 0.3133], ["H", 0.3333, 0.5, 0.3133], ["H", 0.5, 0.8333, 0.3133], ["H", 0.5, 0.3333, 0.3133], ["H", 0.6667, 0.6667, 0.3133], ["H", 0.8333, 0.0, 0.3133], ["H", 0.6667, 0.1667, 0.3133], ["H", 0.8333, 0.5, 0.3133], ["H", 0.0, 0.8333, 0.3133], ["H", 0.0, 0.3333, 0.3133], ["Si", 0.0005, 0.5002, 0.9983], ["Si", 0.172, 0.8338, 0.998], ["Si", 0.9999, 0.9984, 0.0077], ["Si", 0.1658, 0.3318, 0.9992], ["Si", 0.336, 0.6674, 0.9976], ["Si", 0.3323, 0.1631, 0.999], ["Si", 0.4992, 0.4954, 0.9998], ["Si", 0.6659, 0.8314, 0.9993], ["Si", 0.5036, 0.0047, 0.9996], ["Si", 0.6676, 0.3329, 0.0004], ["Si", 0.8281, 0.6648, 0.9997], ["Si", 0.8342, 0.1652, 0.0004], ["C", 0.1683, 0.6663, 0.0111], ["C", 0.3336, 0.9992, 0.0122], ["C", 0.1675, 0.1663, 0.0128], ["C", 0.3331, 0.4994, 0.0115], ["C", 0.5007, 0.8343, 0.0116], ["C", 0.4983, 0.3295, 0.0126], ["C", 0.6643, 0.6652, 0.0127], ["C", 0.8324, 0.9975, 0.0132], ["C", 0.6694, 0.1674, 0.0132], ["C", 0.8349, 0.5015, 0.0121], ["C", 0.0014, 0.831, 0.0118], ["C", 0.0007, 0.3338, 0.0121], ["Si", 0.1675, 0.6665, 0.0494], ["Si", 0.3338, 0.9997, 0.0499], ["Si", 0.1676, 0.1674, 0.0511], ["Si", 0.3331, 0.5006, 0.0497], ["Si", 0.4994, 0.8327, 0.0497], ["Si", 0.4997, 0.3322, 0.0502], ["Si", 0.6654, 0.6657, 0.0502], ["Si", 0.8323, 0.9994, 0.0513], ["Si", 0.667, 0.1671, 0.0504], ["Si", 0.8335, 0.5, 0.05], ["Si", 0.0004, 0.8321, 0.0508], ["Si", 0.0002, 0.3344, 0.0499], ["C", 0.1667, 0.5, 0.063], ["C", 0.3333, 0.8333, 0.063], ["C", 0.1667, 1.0, 0.063], ["C", 0.3333, 0.3333, 0.063], ["C", 0.5, 0.6667, 0.063], ["C", 0.5, 0.1667, 0.063], ["C", 0.6667, 0.5, 0.063], ["C", 0.8333, 0.8333, 0.063], ["C", 0.6667, 1.0, 0.063], ["C", 0.8333, 0.3333, 0.063], ["C", 0.0, 0.6667, 0.063], ["C", 0.0, 0.1667, 0.063], ["Si", 0.1667, 0.5, 0.1009], ["Si", 0.3333, 0.8333, 0.1009], ["Si", 0.1667, 1.0, 0.1009], ["Si", 0.3333, 0.3333, 0.1009], ["Si", 0.5, 0.6667, 0.1009], ["Si", 0.5, 0.1667, 0.1009], ["Si", 0.6667, 0.5, 0.1009], ["Si", 0.8333, 0.8333, 0.1009], ["Si", 0.6667, 1.0, 0.1009], ["Si", 0.8333, 0.3333, 0.1009], ["Si", 0.0, 0.6667, 0.1009], ["Si", 0.0, 0.1667, 0.1009], ["C", 0.1667, 0.6667, 0.1136], ["C", 0.3333, 0.0, 0.1136], ["C", 0.1667, 0.1667, 0.1136], ["C", 0.3333, 0.5, 0.1136], ["C", 0.5, 0.8333, 0.1136], ["C", 0.5, 0.3333, 0.1136], ["C", 0.6667, 0.6667, 0.1136], ["C", 0.8333, 0.0, 0.1136], ["C", 0.6667, 0.1667, 0.1136], ["C", 0.8333, 0.5, 0.1136], ["C", 0.0, 0.8333, 0.1136], ["C", 0.0, 0.3333, 0.1136], ["Si", 0.1667, 0.6667, 0.1514], ["Si", 0.3333, 0.0, 0.1514], ["Si", 0.1667, 0.1667, 0.1514], ["Si", 0.3333, 0.5, 0.1514], ["Si", 0.5, 0.8333, 0.1514], ["Si", 0.5, 0.3333, 0.1514], ["Si", 0.6667, 0.6667, 0.1514], ["Si", 0.8333, 0.0, 0.1514], ["Si", 0.6667, 0.1667, 0.1514], ["Si", 0.8333, 0.5, 0.1514], ["Si", 0.0, 0.8333, 0.1514], ["Si", 0.0, 0.3333, 0.1514], ["C", 1.0, 0.5, 0.1639], ["C", 0.1667, 0.8333, 0.1639], ["C", 0.0, 0.0, 0.1639], ["C", 0.1667, 0.3333, 0.1639], ["C", 0.3333, 0.6667, 0.1639], ["C", 0.3333, 0.1667, 0.1639], ["C", 0.5, 0.5, 0.1639], ["C", 0.6667, 0.8333, 0.1639], ["C", 0.5, 1.0, 0.1639], ["C", 0.6667, 0.3333, 0.1639], ["C", 0.8333, 0.6667, 0.1639], ["C", 0.8333, 0.1667, 0.1639], ["Si", 1.0, 0.5, 0.2018], ["Si", 0.1667, 0.8333, 0.2018], ["Si", 0.0, 0.0, 0.2018], ["Si", 0.1667, 0.3333, 0.2018], ["Si", 0.3333, 0.6667, 0.2018], ["Si", 0.3333, 0.1667, 0.2018], ["Si", 0.5, 0.5, 0.2018], ["Si", 0.6667, 0.8333, 0.2018], ["Si", 0.5, 1.0, 0.2018], ["Si", 0.6667, 0.3333, 0.2018], ["Si", 0.8333, 0.6667, 0.2018], ["Si", 0.8333, 0.1667, 0.2018], ["C", 0.1667, 0.6667, 0.2145], ["C", 0.3333, 0.0, 0.2145], ["C", 0.1667, 0.1667, 0.2145], ["C", 0.3333, 0.5, 0.2145], ["C", 0.5, 0.8333, 0.2145], ["C", 0.5, 0.3333, 0.2145], ["C", 0.6667, 0.6667, 0.2145], ["C", 0.8333, 0.0, 0.2145], ["C", 0.6667, 0.1667, 0.2145], ["C", 0.8333, 0.5, 0.2145], ["C", 0.0, 0.8333, 0.2145], ["C", 0.0, 0.3333, 0.2145], ["H", 0.1667, 0.6667, 0.2359], ["H", 0.3333, 0.0, 0.2359], ["H", 0.1667, 0.1667, 0.2359], ["H", 0.3333, 0.5, 0.2359], ["H", 0.5, 0.8333, 0.2359], ["H", 0.5, 0.3333, 0.2359], ["H", 0.6667, 0.6667, 0.2359], ["H", 0.8333, 0.0, 0.2359], ["H", 0.6667, 0.1667, 0.2359], ["H", 0.8333, 0.5, 0.2359], ["H", 0.0, 0.8333, 0.2359], ["H", 0.0, 0.3333, 0.2359], ["O", 0.9753, 0.9193, 0.9199], ["Ca", 0.043, 0.9877, 0.8755], ["O", 0.8104, 0.1522, 0.5822], ["O", 0.1928, 0.9016, 0.7808], ["La", 0.3691, 0.1848, 0.6718], ["O", 0.538, 0.634, 0.8554], ["La", 0.6887, 0.3255, 0.8204], ["O", 0.6925, 0.944, 0.6533], ["O", 0.4832, 0.108, 0.6366], ["O", 0.6226, 0.8564, 0.9132], ["O", 0.6832, 0.1589, 0.8487], ["Ca", 0.456, 0.9012, 0.6607], ["O", 0.5697, 0.3517, 0.8616], ["O", 0.5092, 0.0217, 0.9673], ["La", 0.4406, 0.8795, 0.9328], ["Ca", 0.7484, 0.7612, 0.6658], ["O", 0.8088, 0.6422, 0.5833], ["O", 0.4418, 0.1519, 0.817], ["O", 0.4894, 0.5142, 0.5815], ["Ca", 0.5129, 0.6975, 0.6104], ["O", 0.8736, 0.6857, 0.6913], ["O", 0.6659, 0.6776, 0.7366], ["O", 0.5239, 0.0313, 0.7596], ["Ca", 0.8193, 0.2994, 0.9426], ["O", 0.3358, 0.3185, 0.6374], ["O", 0.3396, 0.1757, 0.5831], ["Ca", 0.8261, 0.9898, 0.6109], ["Ca", 0.1168, 0.181, 0.7292], ["La", 0.5026, 0.2948, 0.9358], ["O", 0.1629, 0.3156, 0.967], ["La", 0.7754, 0.1612, 0.7546], ["O", 0.0535, 0.9319, 0.7324], ["Ca", 0.603, 0.8635, 0.8688], ["Ca", 0.4099, 0.0221, 0.5965], ["O", 0.3449, 0.6683, 0.6426], ["Ca", 0.3958, 0.6181, 0.8203], ["La", 0.9864, 0.7082, 0.9349], ["O", 0.9839, 0.229, 0.6276], ["La", 0.5458, 0.4019, 0.6121], ["Ca", 0.0835, 0.386, 0.8055], ["O", 0.3414, 0.6708, 0.9643], ["La", 0.4466, 0.4749, 0.7327], ["O", 0.8246, 0.675, 0.9673], ["Ca", 0.8285, 0.0103, 0.9343], ["La", 0.3292, 0.2742, 0.7953], ["O", 0.318, 0.1592, 0.9664], ["Ca", 0.6478, 0.7605, 0.778], ["O", 0.6651, 0.8461, 0.5815], ["O", 0.8661, 0.4635, 0.7287], ["O", 0.999, 0.4976, 0.9651], ["Ca", 0.1587, 0.1838, 0.6091], ["O", 0.9905, 0.4915, 0.5848], ["O", 0.9969, 0.9928, 0.583], ["O", 0.1884, 0.6269, 0.8205], ["La", 0.173, 0.4683, 0.9331], ["Ca", 0.9868, 0.8008, 0.6066], ["Ca", 0.167, 0.6941, 0.8661], ["O", 0.9543, 0.9123, 0.6424], ["O", 0.7335, 0.52, 0.9158], ["Ca", 0.0345, 0.4414, 0.705], ["O", 0.0025, 0.2402, 0.9187], ["O", 0.8336, 0.1494, 0.9684], ["O", 0.173, 0.3497, 0.5819], ["La", 0.3896, 0.4027, 0.872], ["O", 0.8685, 0.5484, 0.8435], ["O", 0.313, 0.9539, 0.6902], ["Ca", 0.3789, 0.5012, 0.6659], ["O", 0.6754, 0.8391, 0.9669], ["La", 0.8776, 0.6821, 0.7404], ["O", 0.8771, 0.3608, 0.6641], ["Ca", 0.7756, 0.0456, 0.8201], ["O", 0.6143, 0.1932, 0.911], ["O", 0.8452, 0.7323, 0.7922], ["O", 0.926, 0.2051, 0.7152], ["La", 0.3132, 0.9978, 0.7404], ["Ca", 0.1835, 0.5221, 0.6091], ["La", 0.6215, 0.655, 0.9351], ["O", 0.5037, 0.4866, 0.9674], ["O", 0.6702, 0.3323, 0.968], ["Ca", 0.1534, 0.1461, 0.9344], ["O", 0.4477, 0.5197, 0.782], ["Ca", 0.4089, 0.9387, 0.8003], ["O", 0.184, 0.848, 0.5834], ["La", 0.7902, 0.4017, 0.8838], ["O", 0.3855, 0.8583, 0.8838], ["O", 0.6002, 0.5955, 0.6392], ["La", 0.4207, 0.08, 0.8671], ["La", 0.9231, 0.1367, 0.6705], ["O", 0.1117, 0.2206, 0.7773], ["O", 0.388, 0.4723, 0.9156], ["O", 0.8404, 0.9259, 0.8506], ["Ca", 0.7542, 0.4484, 0.6891], ["O", 0.3487, 0.2286, 0.7451], ["O", 0.5203, 0.4042, 0.6909], ["Ca", 0.0515, 0.7337, 0.8139], ["O", 0.6512, 0.2996, 0.5823], ["O", 0.2523, 0.3645, 0.831], ["Ca", 0.7597, 0.6952, 0.8393], ["O", 0.8076, 0.9933, 0.7746], ["La", 0.8285, 0.3079, 0.6166], ["Ca", 0.0712, 0.8942, 0.685], ["O", 0.8453, 0.2726, 0.7966], ["O", 0.1529, 0.8859, 0.8519], ["O", 0.5554, 0.8512, 0.8136], ["O", 0.2876, 0.158, 0.8951], ["O", 0.1709, 0.8334, 0.9653], ["O", 0.1359, 0.1315, 0.6847], ["Ca", 0.0043, 0.9692, 0.7787], ["O", 0.3425, 0.6856, 0.5818], ["O", 0.0414, 0.5645, 0.9037], ["O", 0.2585, 0.4624, 0.7072]]}, "definitions": "The barrier for holes is the channel's valence edge less the insulator's, and that for electrons is the insulator's conduction edge less the channel's. By our own rule, the glass's valence edge passes over one filled level for every 20 anions, which in oxides usually puts it 0.2 to 0.7 eV under the highest, and with nitrogen can put it further. Its conduction edge passes over up to as many empty levels that are spread over fewer than ten atoms.", "run_times": ["r²SCAN and HSE06 on the channel's crystal (8 atoms): 8 s on 16 vCPUs (Intel Xeon).", "melt, quench and vibrations of the glass with PET-MAD, 6 runs (99 atoms): 1,885 to 1,964 s each on 4 vCPUs (AMD EPYC).", "r²SCAN relaxation of the glass in the DFT code, 6 runs (99 atoms): 185 to 927 s each on 16 vCPUs (AMD EPYC, Intel Xeon).", "levels of the glass in the DFT code, once with HSE06 and twice with dielectric-dependent PBE0, 6 runs (99 atoms): 221 to 698 s each on 16 vCPUs (AMD EPYC).", "melt and quench of the insulator on the channel with PET-MAD, 10 runs (279 atoms): 1,130 to 1,645 s each on 16 vCPUs (AMD EPYC, Intel Xeon).", "r²SCAN relaxation of the stack in the DFT code, 10 runs (375 atoms): 328 to 1,493 s each on 16 vCPUs (Intel Xeon)."]}